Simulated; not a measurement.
{"formula": "La4IrGe3", "space_group": "Pmm2", "property": "Bader charges", "method": {"name": "r²SCAN, with Bader's analysis of the density", "program": "our DFT code", "known_error": "In our tests on over 100 crystals, our DFT code's and VASP's mean charges of an element differed by 0.01 e in the median, and by about 0.3 e at most, in perchlorates, where our DFT code's match a calculation with all the electrons."}, "notes": ["Sites are numbered by element in the order of the structure's list, and are given only where an element's atoms differ by 0.05 e or more.", "A Bader charge is not an oxidation state: in a salt it's usually smaller, and in an alloy it also counts how the atoms share the space.", "Our own script averages the atoms' charges, and gives any maximum of the density on a bond between two like atoms of a non-metal or metalloid to those atoms.", "Electrons between the atoms, as in an electride, count as an atom's unless the density has a maximum there.", "The values leave out spin–orbit coupling."], "caution": "The crystal's structure or ground state is in some doubt; see the notes after the results.", "values": {"mean_charges_e": {"La": 1.31, "Ir": -1.7, "Ge": -1.18}, "charges_of_unlike_sites_e": {"La1": 1.32, "La2": 1.3, "La3": 1.26, "La4": 1.35, "Ge1": -1.21, "Ge2": -1.1, "Ge3": -1.22}, "mean_basin_volumes_Å3": {"La": 24.6, "Ir": 29.6, "Ge": 27.5}}, "structure": {"cell": {"a": 4.217, "b": 4.466, "c": 11.179}, "sites": [["La", "1a", 0, 0, 0], ["La", "1b", 0, 0.5, 0.4803], ["La", "1c", 0.5, 0, 0.7045], ["La", "1d", 0.5, 0.5, 0.2138], ["Ir", "1a", 0, 0, 0.2718], ["Ge", "1b", 0, 0.5, 0.7724], ["Ge", "1c", 0.5, 0, 0.4124], ["Ge", "1d", 0.5, 0.5, 0.922]], "relaxed_in": "r²SCAN", "starting_structure": "a calculated one from the Alexandria database"}, "ground_state": {"method": "r²SCAN", "program": "our DFT code", "energy_above_hull_meV_per_atom": 86, "magnetic_order": "ferromagnetic", "kind_of_order_is_decided_in_this_method": false}, "notes_on_the_results": {"notes": ["The remaining notes are on the crystal's structure and ground state.", "The magnetic order is undecided, since a rougher run with opposed spins, which are slight within the atomic spheres, ended near or below parallel spins and wasn't followed up. DFT often gives a metal weak moments that the real one lacks, so this one's may not be real."]}, "run_times": {"this_property": ["Our DFT code, r²SCAN single point with Bader charges (8 atoms, 432 k-points, spin-polarised): 77 s on 16 vCPUs (AMD EPYC)."]}}